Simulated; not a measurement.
{"formula": "MgZnSn2As4", "space_group": "I-4", "property": "point defect", "of": {"defect": "C on As's site"}, "method": {"name": "HSE06 supercell at one k-point, with the atoms held where r²SCAN+rVV10 left them after a search in PBEsol, and corrected for its size", "program": "VASP 6.6.1, with our DFT code for the band gap and the permittivities, and pydefect 0.10.1 for the correction", "known_error": "Only two deep acceptors' levels were checked, which were 0.06 and 0.13 eV deeper than measured."}, "notes": ["Charges from +1 to −1 were calculated, in a supercell of 48 atoms whose images lie 11.1 Å apart. There, at one mean-value k-point, away from Γ, VASP relaxed eight defect structures with PBEsol, and then, with r²SCAN+rVV10, the best at each charge that the defect held. A relaxation stops, often at its first step in the second functional, once it is predicted to gain under 4 meV more in the first or 8 meV in the second, and that gain is counted. One that runs out of steps may have up to 50 meV left. The size correction (after Kumagai and Oba) uses a static permittivity of 13.6 to 14.1 by axis.", "Only the nearest neighbours are listed, so longer bonds may be left out.", "A shallow level's depth isn't the hybrid's own, since the model takes its mass and permittivity from the study in r²SCAN."], "caution": "Some of these results are doubtful; see the notes after them.", "structure": {"cell": {"a": 5.942, "c": 11.848}, "sites": [["Mg", "2a", 0, 0, 0], ["Zn", "2c", 0, 0.5, 0.25], ["Sn", "2b", 0, 0, 0.5], ["Sn", "2d", 0, 0.5, 0.75], ["As", "8g", 0.2376, 0.2593, 0.1288]], "relaxed_in": "r²SCAN+rVV10", "starting_structure": "a calculated one from the Open Quantum Materials Database"}, "values": {"host_band_gap_eV": 0.97, "stable_charges": [0, -1], "transition_levels": [{"charges": "0/-1", "above_valence_band_eV": 0.02, "below_conduction_band_eV": 0.95, "kind": "shallow acceptor"}]}, "ground_state": {"method": "r²SCAN+rVV10", "program": "our DFT code", "energy_above_hull_meV_per_atom": 8, "magnetic_order": "none"}, "notes_on_the_results": {"notes": ["VASP then ran HSE06 on two of the defect's structures and on the perfect cell, with the atoms held. Those are the states that were stable in r²SCAN or might become so, and the hybrid hasn't tested any other charge. The valence-band top is the perfect cell's highest level, moved by r²SCAN's step from its k-point to the true top, and the gap of 1.0 eV is HSE06's by our DFT code. These values leave out spin–orbit coupling, which narrows the ground state's gap by 0.08 eV.", "As the Fermi level rises through the gap, the defect's charge goes from 0 to −1. (0/−1) is shallow: no deeper state of its hole was found, and a hydrogen-like model with a calculated band mass of 0.33 free-electron masses binds it by roughly 0.023 eV. No positive state was found to be stable in the gap.", "Counting from the valence-band top, the study from r²SCAN+rVV10's energies, in the same gap, has (0/−1) shallow, about 0.023 eV from the valence-band top by a hydrogen-like model.", "At a charge of −1, it has 1 Zn at 2.04 Å, 1 Mg at 2.18 Å and 2 Sn at 2.18 Å, where As had 1 Zn at 2.47 Å, 1 Mg at 2.59 Å and 2 Sn at 2.61 Å.", "In HSE06 some of the charge is in a band at a charge of 0, so that state is left out.", "These further numbers aren't settled. A state at a charge of 0 isn't counted, since some of the charge is in a band. If it is counted, then by HSE06's own states, at 0 and −1, (0/−1) lies 0.11 eV above the valence-band top. The energy of so spread a hole depends on the cell. At its one k-point, the perfect crystal's highest filled level lies 0.16 eV below the valence-band top, and the hole gains up to 0.10 eV by exchange with itself.", "The remaining notes are on the crystal's structure and ground state.", "At its size, the gap in r²SCAN+rVV10 is typically 20 to 40% too narrow, by our tests, and can be under half the real one."]}, "run_times": {"this_property": ["Our DFT code, r²SCAN single point, 2 runs (8 atoms): 8 s (4×4×4 k-mesh) and 13 s (200 k-points) on 4 vCPUs.", "Our DFT code, r²SCAN single point with band energies, 3 runs (8 atoms): from 9 s (5×5×5 k-mesh, bands at 4 k-points) to 29 s (128 k-points, bands at 97 k-points) on 4 vCPUs (AMD EPYC), summing to 49 s.", "Our DFT code, HSE06 single point with band energies (8 atoms, 75 k-points, bands at 1 k-point): 51 s on 16 vCPUs (AMD EPYC).", "Our DFT code, r²SCAN DFPT Γ-point phonons, permittivity and Born charges with their ground state (8 atoms, 200 k-points, further k-points of its own for the field's response): 2.3 min on 16 vCPUs (AMD EPYC).", "pydefect, finite-size charge corrections, 8 runs: 2 to 3 s each on 4 vCPUs (AMD EPYC), summing to 17 s.", "Its runs, timed or not, include those on the perfect crystal, and the semilocal search for the defect's structures."]}}